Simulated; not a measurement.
{"formula": "Hf2Ag3In2", "space_group": "C2/m", "property": "plasma frequency and Fermi velocity", "method": {"name": "r²SCAN", "program": "The DFT code and BoltzTraP2 26.3.1", "known_error": "In our tests on 28 metals, its plasma frequencies missed the measured ones by 13% in the median and were mostly too high, most of all in the magnets Fe and FeSn, at 1.7 and 2.6 times the measured."}, "notes": ["BoltzTraP2 interpolated the bands from 1132 irreducible k-points. The sums over the Fermi surface are at 300 K, without spin–orbit coupling. The plasma frequency is Drude's, unscreened. All electrons are taken to have one mean free path λ, which isn't calculated. Correlations that make electrons heavier are left out."], "values": {"plasma_frequency_eV": 3.54, "rms_fermi_velocity_1e5_m_per_s": 4.11, "resistivity_times_mean_free_path_1e-16_ohm_m2": 17.9, "lowest_plasma_frequency_eV": 3.2, "highest_plasma_frequency_eV": 3.79, "resistivity_times_mean_free_path_along_best_axis_1e-16_ohm_m2": 14.9, "resistivity_times_mean_free_path_along_worst_axis_1e-16_ohm_m2": 21.8}, "structure": {"cell": {"a": 10.806, "b": 3.262, "c": 7.886, "beta": 96.78}, "sites": [["Hf", "4i", 0.1371, 0, 0.4261], ["Ag", "2a", 0, 0, 0], ["Ag", "4i", 0.2983, 0, 0.8673], ["In", "4i", 0.4074, 0, 0.2602]], "relaxed_in": "r²SCAN", "starting_structure": "a calculated one from the Alexandria database"}, "ground_state": {"method": "r²SCAN", "program": "dft", "energy_above_hull_meV_per_atom": 71, "magnetic_order": "none"}, "notes_on_the_results": {"notes": ["The plasma frequency is 3.79 eV along b, 3.60 at 13° from the normal to the bc plane and 3.20 at 13° from c, with a root mean square of 3.54. On their own k-mesh, these sums have 0.56 states per eV and atom at the Fermi level.", "The resistivity times λ is 14.9 × 10⁻¹⁶ Ω m² along b, 18.3 along [101] and 21.8 at 17° from [10−1], with a harmonic mean of 17.9."]}, "run_times": {"this_property": ["r²SCAN single point with band energies, 5 runs (7 atoms, 400 k-points): from 12 s (bands at 157 k-points) to 19 s (bands at 1,132 k-points) on 16 vCPUs (AMD EPYC), summing to 72 s.", "BoltzTraP2, band interpolation and Boltzmann transport, 3 runs (7 atoms): from 3 s (4 bands, 157 irreducible k-points) to 7 s (5 bands, 1,132 irreducible k-points) on 4 vCPUs (AMD EPYC), summing to 14 s.", "Together these used 20 vCPU-minutes."]}}